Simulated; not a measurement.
{"what": "The passage of one Se atom through monolayer 1H-MoS₂ with one S vacancy in the upper face.", "series": ["Non-metal atoms through monolayer 1H-MoS₂ with one S vacancy in the upper face (the atom changes)", "Se atoms through openings in monolayer 1H-MoS₂ (the opening changes)", "Se atoms through sheets with one chalcogen vacancy in the upper face (the sheet changes)"], "method": "Plane-wave PAW DFT in VASP 6.6.1, with Gaussian smearing of 0.01 eV, and a correction of the energy for the cell's dipole. Structures, and every value that names no other method, are from r²SCAN+rVV10 on Γ alone, at its own lattice constant. Structures, paths and vibrations are on quicker settings (450 eV, coarser grids and softer datasets), and the values under energies are single points at 500 eV. At each minimum and top the next lower total moment was tried too. So was the next higher, if the free guest and the empty sheet have that much, if moments were opposed, or if the gap for turning a spin was under 1.2 eV. Where a low-lying state had two or more unpaired electrons on separate atoms, one start with those opposed was tried as well. The values of HSE06+D3(BJ), rev-vdW-DF2, RPBE+D3(0) are single points at those structures, from r²SCAN+rVV10's lowest spin state and any of another total within 0.4 eV, and not their own minima or saddles. D3 is added by the library dftd3, with no three-body term. Each value under energies includes the change that r²SCAN+rVV10 gave on a shifted 2×2 k-mesh. The periodic cell is neutral, with one guest, and the sheet free-standing, with no substrate or field. Spin is collinear, with no spin–orbit coupling. Energies are static, with no zero-point or thermal terms, except where they say so.", "search": "The learned potential PET-MAD-S 1.6 proposed the structures: it dropped the atom on up to ten spots of each face (or of one, where they're alike) and put it at 16 random places in the sheet, all within 2.4 Å of the defect's middle, and relaxed 14 ways through, of which 2 had their minima relaxed in DFT. The minima and tops given here were then relaxed in r²SCAN+rVV10, with every atom free and the cell fixed, by our own optimiser. A hop's images were roughly relaxed across it, each with a spring to its proposed place, and its saddle was then converged with no spring. A saddle's order was tested only in the guest's own vibrations. The atom was also dropped into the widest channel in r²SCAN+rVV10 itself, and straight over the potential's best landing if that lay within the sheet and no other drop had reached it. The path is the lowest over all those hops, which may be joined through copies by symmetry. Hops that looked far lower than the highest weren't climbed. No path was tried on which the atom stays behind in place of one of the sheet's, or carries one away, so a lower route may exist.", "lab_check": "This kind missed its only measured barrier: r²SCAN+rVV10 gives 4.2 eV for H through flat graphene, four times the 1.0 eV that one lab infers for it (Sun et al., arXiv:1912.09220), perhaps of another process. H's binding to graphene is within 3% of a value inferred from its lifetime on graphite, and Si's bond in graphene's vacancy within 4% of its imaged length. Six of seven observed sites or moments are right. The exception is H on h-BN, which is seen on B in a thin film, and here rests unbonded. Nothing is checked for the chalcogenides, or for a barrier at a defect.", "known_errors": "The search can miss a lower path or minimum. Two random cases that were searched again, harder and from another seed, gave the same within 1 meV, which is too few to say how often. The cell's size is still untested for atoms. The other functionals are at the main one's lattice constant, so part of their spread is strain. In graphene and h-BN, RPBE gains about 0.8 eV for each Å by which the sheet's bonds lengthen in all, which can be most of a low barrier, and rev-vdW-DF2 a third of that. ", "definitions": "A minimum counts if the guest has pulled none of the sheet's atoms from its place and lies within 3.2 Å of the defect's axis, or else only where no other was found. A landing is the lowest such one that an atom dropped from that side relaxed into, which can lie within the sheet, or any lower one on the paths at over 2.1 Å from the middle on that side, if the way from there has the same top. A barrier is the path's top over that landing, so it leaves out the energy to get away again afterwards. The binding energy is the free atom's and the empty sheet's, less that of the deepest minimum that counts, which needn't lie on the path. A height is over the sheet's middle plane, as that lies about the atom.", "doubts": ["Some of these results are doubtful; see the notes after them."], "empty_sheet": {"cell": "Mo27S53", "lattice_constant_A": 3.176, "faces_are_alike": false, "widest_straight_channel_radius_to_the_nuclei_A": 1.77, "cell_moment_muB": 0, "gap_between_the_cells_levels_at_Γ_eV": {"r²SCAN+rVV10": 1.26, "HSE06+D3(BJ)": 1.72}, "about": "It was relaxed from the lowest form that an earlier search, in our DFT code, had found from starts near the plain cut. One whose atoms have hopped to other sites could be lower.", "largest_move_as_the_opening_relaxed_A": 0.1}, "free_atom_moment_muB": {"r²SCAN+rVV10": 2.0, "HSE06+D3(BJ)": 2.0, "rev-vdW-DF2": 2.0, "RPBE+D3(0)": 2.0}, "outcome": "In r²SCAN+rVV10 the top lies 2.4 eV over the free atom, so a landed atom leaves the sheet more easily than it passes, unless leaving has as high a barrier, which wasn't calculated.", "energies": {"barrier_from_above_eV": {"r²SCAN+rVV10": 7.67, "HSE06+D3(BJ)": 7.62, "rev-vdW-DF2": 7.53, "RPBE+D3(0)": 7.39}, "barrier_from_below_eV": {"r²SCAN+rVV10": 3.96, "HSE06+D3(BJ)": 3.46, "rev-vdW-DF2": 3.89, "RPBE+D3(0)": 4.04}, "binding_energy_eV": {"r²SCAN+rVV10": 5.29, "HSE06+D3(BJ)": 5.85, "rev-vdW-DF2": 5.35, "RPBE+D3(0)": 4.93}, "top_over_the_free_atom_eV": {"r²SCAN+rVV10": 2.38, "HSE06+D3(BJ)": 1.77, "rev-vdW-DF2": 2.17, "RPBE+D3(0)": 2.45}, "deepest_minimum_over_an_adatom_on_the_perfect_sheet_eV": {"r²SCAN+rVV10": -3.79, "HSE06+D3(BJ)": -4.24, "rev-vdW-DF2": -3.71, "RPBE+D3(0)": -3.42}, "top_over_an_adatom_on_the_perfect_sheet_eV": {"r²SCAN+rVV10": 3.89, "HSE06+D3(BJ)": 3.38, "rev-vdW-DF2": 3.82, "RPBE+D3(0)": 3.97}}, "agreement": {"barrier_from_above": "The 4 functionals span 0.28 eV (4% of r²SCAN+rVV10's value), and agree on the sign.", "binding_energy": "The 4 functionals span 0.92 eV (17% of r²SCAN+rVV10's value), and agree on the sign.", "top_over_the_free_atom": "The 4 functionals span 0.68 eV (29% of r²SCAN+rVV10's value), and agree on the sign."}, "with_tighter_settings": {"about": "r²SCAN+rVV10's energies over the free guest and the empty sheet, in eV, repeated at 600 eV with a finer grid and most metals' harder datasets, both without the finer k-mesh.", "landing_from_above": {"usual": -5.276, "tighter": -5.297}, "landing_from_below": {"usual": -1.581, "tighter": -1.586}, "top_of_the_path": {"usual": 2.34, "tighter": 2.295}}, "the_guest's_vibrations_per_cm": {"about": "Harmonic, and negative where imaginary. The sheet is held still, so the top's lowest, which is taken as the one along the path, can be real. Those under about 100, or 200 for H, are within the noise.", "at_the_landing_from_above": [191, 193, 227], "at_the_top": [-65, 295, 303]}, "what_zero_point_energy_would_add_to_the_barrier_eV": 0.0, "rates": {"about": "Passages a second of an atom at the upper landing, by harmonic transition-state theory with no tunnelling: the prefactor times exp(−barrier/kT). The prefactor has only the guest's own vibrations and zero-point energy, with the sheet held still and soft or imaginary modes taken as at least 50 cm⁻¹, so it's rough, by a factor of ten or more. It leaves out getting away on the far side, and the atom's leaving, pairing or etching the sheet by easier ways.", "at_25_C": {"log10_of_the_prefactor_per_s": 12.4, "log10_of_the_rate_per_s": {"r²SCAN+rVV10": -117.2, "HSE06+D3(BJ)": -116.4, "rev-vdW-DF2": -114.9, "RPBE+D3(0)": -112.5}, "spread_in_decades": 4.7}, "at_400_C": {"log10_of_the_prefactor_per_s": 12.4, "log10_of_the_rate_per_s": {"r²SCAN+rVV10": -45.0, "HSE06+D3(BJ)": -44.6, "rev-vdW-DF2": -43.9, "RPBE+D3(0)": -42.9}, "spread_in_decades": 2.1}}, "landing_from_above": {"height_A": 1.73, "nearest_neighbours_A": {"Mo": [2.53, 2.53, 2.53]}, "moment_in_the_guest's_paw_sphere_muB": 0.0, "guest_bader_charge_e": -0.44, "largest_move_of_a_sheet_atom_A": 0.16, "cell_moment_muB": 0, "gap_between_the_cells_levels_at_Γ_eV": {"r²SCAN+rVV10": 1.79, "HSE06+D3(BJ)": 2.18}}, "landing_from_below": {"height_A": -3.64, "nearest_neighbours_A": {"S": [2.1]}, "moment_in_the_guest's_paw_sphere_muB": 0.0, "guest_bader_charge_e": -0.08, "largest_move_of_a_sheet_atom_A": 0.08, "cell_moment_muB": 0, "gap_between_the_cells_levels_at_Γ_eV": {"r²SCAN+rVV10": 1.11, "HSE06+D3(BJ)": 1.6}}, "top_of_the_path": {"height_A": -0.19, "nearest_neighbours_A": {"S": [2.29], "Mo": [2.32, 2.33, 2.36]}, "moment_in_the_guest's_paw_sphere_muB": 0.0, "guest_bader_charge_e": -0.33, "largest_move_of_a_sheet_atom_A": 0.95, "sheet_bonds_opened": ["Mo–S from 2.37 to 3.65 Å", "Mo–S from 2.37 to 3.68 Å"], "cell_moment_muB": {"r²SCAN+rVV10": 0.0, "HSE06+D3(BJ)": 2.0, "rev-vdW-DF2": 0.0, "RPBE+D3(0)": 0.0}, "largest_opposed_moments_in_the_atoms'_spheres_muB": {"r²SCAN+rVV10": [0.73, -0.72], "HSE06+D3(BJ)": [0.87, -0.19], "rev-vdW-DF2": [0.42, -0.42], "RPBE+D3(0)": [0.53, -0.53]}, "gap_between_the_cells_levels_at_Γ_eV": {"r²SCAN+rVV10": 0.87, "HSE06+D3(BJ)": 1.14}, "energy_of_deforming_the_sheet_alone_eV": 7.33}, "path": {"about": "From above to below, in r²SCAN+rVV10 on the quicker settings and the coarser mesh. Energies count from the landing from above, and the images' include the smearing's entropy. Images are only roughly relaxed, on springs, and can lie a few per cent over a saddle. Of two humps in a hop that mirror each other only one was climbed.", "steps": [{"minimum_eV": 0.0, "height_A": 1.73, "nearest_neighbours_A": {"Mo": [2.53, 2.53, 2.53]}}, {"hop": "climbed", "top_eV": 7.59, "images_height_A": [1.73, 1.56, 1.5, 1.44, 1.28, 1.1, 0.83, 0.53, 0.55, 0.35, -0.19, -0.44, -0.75, -0.98, -1.15, -1.33, -1.5, -1.51, -1.67, -1.71, -1.69, -1.69], "images_eV": [0.0, 0.25, 0.82, 1.92, 3.43, 4.7, 5.57, 6.3, 6.54, 7.18, 7.59, 7.34, 7.09, 6.98, 6.94, 6.77, 6.49, 5.75, 4.97, 4.63, 4.51, 4.47], "images_cell_moment_muB": [0.0, 0.0, 0.0, 0.0, 0.0, 0.0, 0.0, 0.0, 0.0, 2.0, 0.0, 0.0, 0.0, 0.0, 0.0, 2.0, 2.0, 0.0, 0.0, 0.0, 0.0, 0.0]}, {"minimum_eV": 4.47, "height_A": -1.69, "nearest_neighbours_A": {"S": [2.07], "Mo": [2.47, 2.47, 2.47]}}, {"hop": "climbed", "top_eV": 6.67, "images_height_A": [-1.69, -1.72, -1.84, -2.08, -2.05, -2.22, -2.35, -2.5, -2.68, -3.01, -3.28, -3.52, -3.61, -3.64], "images_eV": [4.47, 4.6, 5.11, 6.12, 6.33, 6.21, 6.5, 6.67, 6.21, 6.12, 5.68, 4.39, 3.83, 3.68], "images_cell_moment_muB": [0.0, 0.0, 0.0, 0.0, 0.0, 0.0, 0.0, 0.0, 0.0, 0.0, 0.0, 0.0, 0.0, 0.0], "its_dips_relaxed": [{"minimum_eV": 6.19, "height_A": -2.18, "nearest_neighbours_A": {"S": [2.12], "Mo": [2.58, 2.58]}}]}, {"minimum_eV": 3.68, "height_A": -3.64, "nearest_neighbours_A": {"S": [2.1]}}], "crosses_this_far_from_the_axis_A": 0.0, "higher_paths_tops_eV": [8.56]}, "structures": {"about": "Cartesian positions in Å, from r²SCAN+rVV10, of the guest and then of 24 of the sheet's atoms about its way.", "cell": [[14.29, 8.25, 0.0], [-14.29, 8.25, 0.0], [0.0, 0.0, 17.0]], "empty": ["Mo 3.14 -1.81 -0.03", "Mo 1.53 0.89 -0.08", "S 3.08 0.00 1.52", "S 3.17 0.02 -1.60", "Mo 4.74 0.92 0.00", "Mo -1.53 0.89 -0.08", "S 0.00 0.00 -1.66", "Mo -3.17 3.65 0.00", "S -1.54 2.67 1.52", "S -1.60 2.73 -1.60", "Mo 0.00 3.63 -0.03", "S 1.54 2.67 1.52", "S 1.60 2.73 -1.60", "Mo -1.58 -4.57 0.00", "Mo -3.14 -1.81 -0.03", "S -1.54 -2.67 1.52", "S -1.56 -2.75 -1.60", "Mo 1.58 -4.57 0.00", "Mo 0.00 -1.77 -0.08", "S 1.54 -2.67 1.52", "S 1.56 -2.75 -1.60", "Mo -4.74 0.92 0.00", "S -3.08 0.00 1.52", "S -3.17 0.02 -1.60"], "landing_from_above": ["Se 0.00 0.00 1.75", "Mo 3.18 -1.84 0.01", "Mo 1.61 0.93 0.03", "S 3.20 0.00 1.57", "S 3.17 0.00 -1.55", "Mo 4.77 0.92 0.00", "Mo -1.60 0.93 0.03", "S 0.00 0.00 -1.50", "Mo -3.18 3.67 0.00", "S -1.60 2.77 1.57", "S -1.59 2.74 -1.55", "Mo 0.00 3.67 0.01", "S 1.60 2.77 1.57", "S 1.59 2.75 -1.55", "Mo -1.59 -4.59 0.00", "Mo -3.18 -1.83 0.01", "S -1.60 -2.77 1.57", "S -1.58 -2.75 -1.55", "Mo 1.59 -4.59 0.00", "Mo 0.00 -1.85 0.03", "S 1.60 -2.77 1.57", "S 1.58 -2.75 -1.55", "Mo -4.77 0.92 0.00", "S -3.20 0.00 1.57", "S -3.17 0.00 -1.55"], "landing_from_below": ["Se 0.00 0.00 -3.68", "Mo 3.14 -1.81 -0.03", "Mo 1.56 0.90 -0.07", "S 3.10 0.00 1.53", "S 3.17 0.03 -1.60", "Mo 4.75 0.91 0.00", "Mo -1.56 0.90 -0.07", "S 0.00 0.00 -1.58", "Mo -3.17 3.66 0.00", "S -1.54 2.69 1.53", "S -1.61 2.73 -1.60", "Mo 0.00 3.63 -0.03", "S 1.55 2.69 1.53", "S 1.61 2.73 -1.60", "Mo -1.58 -4.57 0.00", "Mo -3.14 -1.81 -0.03", "S -1.55 -2.68 1.53", "S -1.56 -2.76 -1.60", "Mo 1.58 -4.57 0.00", "Mo 0.00 -1.81 -0.07", "S 1.55 -2.68 1.53", "S 1.56 -2.76 -1.60", "Mo -4.75 0.91 0.00", "S -3.10 0.00 1.53", "S -3.17 0.03 -1.60"], "top_of_the_path": ["Se -0.01 -0.02 -0.18", "Mo 3.17 -1.88 -0.09", "Mo 1.99 1.15 -0.65", "S 3.08 0.07 1.28", "S 3.52 -0.13 -1.83", "Mo 4.86 0.88 -0.11", "Mo -2.00 1.15 0.10", "S 0.53 0.30 -2.38", "Mo -3.21 3.76 0.03", "S -1.60 2.89 1.62", "S -1.70 2.81 -1.61", "Mo -0.04 3.68 -0.11", "S 1.60 2.64 1.27", "S 1.65 3.11 -1.84", "Mo -1.67 -4.66 0.10", "Mo -3.16 -1.82 0.12", "S -1.65 -2.85 1.74", "S -1.65 -2.84 -1.48", "Mo 1.65 -4.66 0.05", "Mo 0.00 -2.32 0.15", "S 1.72 -2.83 1.65", "S 1.58 -2.87 -1.58", "Mo -4.87 0.88 0.09", "S -3.28 0.01 1.72", "S -3.29 -0.02 -1.51"]}, "notes_on_the_results": {"doubts": ["At the top of the path the guest has pulled one of the sheet's atoms from its place."]}, "run_times": ["r²SCAN+rVV10 relaxations of the perfect sheet's unit in VASP, at eight lattice constants (3 atoms): 1,317 s on 8 vCPUs (AMD EPYC).", "r²SCAN+rVV10 relaxation in VASP, with any trials of other spin states, 10 runs (80 to 81 atoms): 375 to 9,324 s each on 32 vCPUs (AMD EPYC, Intel Xeon).", "a search for resting places and paths, by the learned potential PET-MAD-S 1.6 (81 atoms): 2,194 s on 8 vCPUs (AMD EPYC).", "r²SCAN+rVV10 relaxation of one image across its path, in VASP, 67 runs (81 atoms): 1,057 to 11,828 s each on 16 vCPUs (AMD EPYC, Intel Xeon).", "r²SCAN+rVV10 search for a saddle in VASP, which didn't settle, 2 runs (81 atoms): 17,716 to 20,593 s each on 32 vCPUs (AMD EPYC).", "r²SCAN+rVV10 search for a saddle in VASP, with the guest's vibrations and any trials of other spin states there, 3 runs (81 atoms): 6,372 to 8,327 s each on 32 vCPUs (AMD EPYC).", "r²SCAN+rVV10 search for the lowest crossing of two spin states, in VASP, 5 runs (81 atoms): 10,755 to 18,463 s each on 32 vCPUs (AMD EPYC).", "single points in VASP, with any trials of other spin states, by r²SCAN+rVV10, rev-vdW-DF2, RPBE+D3(0), 4 runs (80 to 81 atoms): 4,031 to 12,198 s each on 16 vCPUs (AMD EPYC).", "single points in VASP, with any trials of other spin states, by r²SCAN+rVV10, HSE06+D3(BJ), 4 runs (80 to 81 atoms): 2,617 to 15,892 s each on 32 vCPUs (AMD EPYC).", "single points in VASP, with any trials of other spin states, by r²SCAN+rVV10, 5 runs (1 to 81 atoms): 549 to 6,357 s each on 32 vCPUs (AMD EPYC, Intel Xeon).", "single points in VASP, with any trials of other spin states, by r²SCAN+rVV10 (80 atoms): 14,824 s on 16 vCPUs (AMD EPYC).", "the guest's vibrations by finite differences, in r²SCAN+rVV10, in VASP (81 atoms): 955 s on 16 vCPUs (AMD EPYC).", "single points in VASP, with any trials of other spin states, by r²SCAN+rVV10, rev-vdW-DF2, RPBE+D3(0) (1 atoms): 779 s on 8 vCPUs (AMD EPYC).", "single points in VASP, with any trials of other spin states, by r²SCAN+rVV10, HSE06+D3(BJ) (1 atoms): 484 s on 8 vCPUs (Intel Xeon).", "single points in VASP, with any trials of other spin states, by r²SCAN+rVV10 (1 atoms): 141 s on 8 vCPUs (AMD EPYC)."]}